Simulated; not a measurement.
{"formula": "Ba6Al4(B6O13)(B6O14)(BO3)2", "space_group": "P-1", "property": "relaxed structure and ground state", "method": {"name": "rev-vdW-DF2", "program": "VASP 6.6.1", "in_general": "The crystal is relaxed with density functional theory in VASP, a plane-wave PAW code, using rev-vdW-DF2, a nonlocal van der Waals functional, with spin. DFT starts from a learned potential's guess (PET-MAD or PET-OMat) where that lies near the starting structure, and from the starting structure too where the guess goes far. A few collinear magnetic orders are tried wherever a moment survives, and the relaxation keeps the starting symmetry unless such an order lowers it. All this is at 0 K, for perfectly ordered crystals, without zero-point energy, spin–orbit coupling or a Hubbard U. VASP gives the energies, forces and stresses, and our own optimiser moves the atoms and the cell, with the stress corrected for the finite cutoff."}, "values": {"volume_Å3_per_atom": 12.56, "density_g_per_cm3": 3.74, "formation_energy_eV_per_atom": -2.885, "band_gap_eV": 4.49, "least_direct_gap_eV": 4.49, "magnetic_order": "none"}, "structure": {"cell": {"a": 7.042, "b": 13.897, "c": 14.761, "alpha": 86.37, "beta": 89.07, "gamma": 83.37}, "sites": [["Ba", "2i", 0.0445, 0.1469, 0.2426], ["Ba", "2i", 0.0507, 0.6408, 0.2419], ["Ba", "2i", 0.2088, 0.9057, 0.4534], ["Ba", "2i", 0.2167, 0.409, 0.4529], ["Ba", "2i", 0.424, 0.8883, 0.175], ["Ba", "2i", 0.4355, 0.3923, 0.1711], ["Al", "2i", 0.0502, 0.5933, 0.9659], ["Al", "2i", 0.0627, 0.1762, 0.9572], ["Al", "2i", 0.2814, 0.6419, 0.6271], ["Al", "2i", 0.289, 0.1408, 0.6276], ["B", "2i", -0.0015, 0.6093, 0.7705], ["B", "2i", 0.0107, 0.1136, 0.773], ["B", "2i", 0.1536, 0.6727, 0.445], ["B", "2i", 0.1586, 0.1713, 0.4463], ["B", "2i", 0.2313, 0.3655, 0.9329], ["B", "2i", 0.2511, 0.8646, 0.9238], ["B", "2i", 0.4166, 0.445, 0.6473], ["B", "2i", 0.4211, 0.1169, 0.0343], ["B", "2i", 0.424, 0.628, 0.034], ["B", "2i", 0.4287, 0.944, 0.6466], ["B", "2i", 0.425, 0.7257, 0.3388], ["B", "2i", 0.4273, 0.2286, 0.3384], ["B", "2i", 0.4775, 0.3723, 0.8034], ["B", "2i", 0.4975, 0.1262, 0.1998], ["O", "2i", 0.051, 0.3642, 0.1413], ["O", "2i", 0.0496, 0.8477, 0.1432], ["O", "2i", 0.0658, 0.8599, 0.9456], ["O", "2i", 0.0678, 0.5946, 0.4252], ["O", "2i", 0.0766, 0.0932, 0.4231], ["O", "2i", 0.0784, 0.302, 0.9629], ["O", "2i", 0.0914, 0.9504, 0.2639], ["O", "2i", 0.1058, 0.4508, 0.2714], ["O", "2i", 0.119, 0.4605, 0.9506], ["O", "2i", 0.1463, 0.6553, 0.7282], ["O", "2i", 0.1671, 0.1522, 0.7322], ["O", "2i", 0.1663, 0.1994, 0.5347], ["O", "2i", 0.1722, 0.7035, 0.5316], ["O", "2i", 0.222, 0.7311, 0.3725], ["O", "2i", 0.2296, 0.2328, 0.3773], ["O", "2i", 0.2877, 0.6277, 0.97], ["O", "2i", 0.2981, 0.115, 0.9648], ["O", "2i", 0.2928, 0.3504, 0.8403], ["O", "2i", 0.3072, 0.862, 0.8344], ["O", "2i", 0.3421, 0.5217, 0.5914], ["O", "2i", 0.3497, 0.0203, 0.5923], ["O", "2i", 0.3726, 0.1026, 0.1244], ["O", "2i", 0.3927, 0.5997, 0.1244], ["O", "2i", 0.3884, 0.8725, 0.9899], ["O", "2i", 0.3989, 0.347, 0.9946], ["O", "2i", 0.4078, 0.2117, 0.2398], ["O", "2i", 0.4166, 0.7087, 0.2407], ["O", "2i", 0.4457, 0.8524, 0.615], ["O", "2i", 0.4544, 0.3553, 0.6117], ["O", "2i", 0.4516, 0.4587, 0.7371], ["O", "2i", 0.4904, 0.9585, 0.7333], ["O", "2i", 0.4907, 0.8188, 0.3519], ["O", "2i", 0.503, 0.6791, 0.6521]], "relaxed_in": "rev-vdW-DF2", "starting_structure": "a measured one from the Crystallography Open Database", "before_relaxation": {"space_group": "P-1", "cell": {"a": 7.007, "b": 13.88, "c": 14.702, "alpha": 86.48, "beta": 88.99, "gamma": 83.46}, "sites": [["Ba", "2i", 0.0414, 0.1458, 0.2423], ["Ba", "2i", 0.0496, 0.6409, 0.242], ["Ba", "2i", 0.2122, 0.9055, 0.4539], ["Ba", "2i", 0.2159, 0.408, 0.4531], ["Ba", "2i", 0.428, 0.8879, 0.175], ["Ba", "2i", 0.4365, 0.3904, 0.172], ["Al", "2i", 0.0504, 0.5927, 0.965], ["Al", "2i", 0.0606, 0.1786, 0.9574], ["Al", "2i", 0.2824, 0.6418, 0.6267], ["Al", "2i", 0.2862, 0.1408, 0.6279], ["B", "2i", 0.0008, 0.6096, 0.7693], ["B", "2i", 0.009, 0.1146, 0.7731], ["B", "2i", 0.1579, 0.671, 0.4459], ["B", "2i", 0.1603, 0.1692, 0.4467], ["B", "2i", 0.2328, 0.3674, 0.932], ["B", "2i", 0.2532, 0.8631, 0.9257], ["B", "2i", 0.4165, 0.4451, 0.6478], ["B", "2i", 0.4184, 0.1189, 0.0344], ["B", "2i", 0.4239, 0.6253, 0.0346], ["B", "2i", 0.4251, 0.9444, 0.6487], ["B", "2i", 0.4297, 0.7249, 0.3384], ["B", "2i", 0.431, 0.2268, 0.3397], ["B", "2i", 0.4791, 0.3731, 0.8033], ["B", "2i", 0.4978, 0.1275, 0.1992], ["O", "2i", 0.0455, 0.3628, 0.1416], ["O", "2i", 0.0495, 0.8474, 0.1429], ["O", "2i", 0.0704, 0.8541, 0.9475], ["O", "2i", 0.0718, 0.5944, 0.4251], ["O", "2i", 0.0781, 0.0927, 0.4229], ["O", "2i", 0.0804, 0.3062, 0.963], ["O", "2i", 0.0959, 0.9496, 0.2626], ["O", "2i", 0.1057, 0.45, 0.2699], ["O", "2i", 0.1167, 0.4602, 0.9514], ["O", "2i", 0.1481, 0.6542, 0.7271], ["O", "2i", 0.1618, 0.1524, 0.731], ["O", "2i", 0.1637, 0.197, 0.5353], ["O", "2i", 0.1713, 0.7014, 0.5326], ["O", "2i", 0.2299, 0.7291, 0.3744], ["O", "2i", 0.2335, 0.2306, 0.3796], ["O", "2i", 0.2888, 0.6241, 0.9712], ["O", "2i", 0.2939, 0.117, 0.9666], ["O", "2i", 0.2939, 0.3541, 0.84], ["O", "2i", 0.3095, 0.8564, 0.8363], ["O", "2i", 0.3438, 0.5227, 0.5926], ["O", "2i", 0.3489, 0.0215, 0.5949], ["O", "2i", 0.373, 0.1035, 0.1245], ["O", "2i", 0.3898, 0.5997, 0.1251], ["O", "2i", 0.3916, 0.869, 0.9908], ["O", "2i", 0.3989, 0.3515, 0.9935], ["O", "2i", 0.407, 0.2103, 0.2415], ["O", "2i", 0.4196, 0.7079, 0.2417], ["O", "2i", 0.4431, 0.8547, 0.616], ["O", "2i", 0.448, 0.356, 0.6131], ["O", "2i", 0.4587, 0.4586, 0.7366], ["O", "2i", 0.4843, 0.9577, 0.7363], ["O", "2i", 0.4966, 0.8169, 0.3523], ["O", "2i", 0.4998, 0.6813, 0.6508]]}}, "measured": ["The calculation began from the structure of COD 1560698 (Chen et al., Journal of Solid State Chemistry, 2016, doi:10.1016/j.jssc.2016.10.014)."], "notes_on_the_results": {"notes": ["Relaxed Ba₆Al₄(B₆O₁₃)(B₆O₁₄)(BO₃)₂: space group P-1, 114 atoms in the primitive cell, 12.56 Å³ per atom, 3.74 g/cm³", "Neighbours: Ba1 has 9 O at 2.71 to 3.29 Å [1 more O at 3.44 Å]. Ba2 has 9 O at 2.63 to 3.20 Å [2 more O at 3.53 to 3.63 Å]. Ba3 and Ba4 have 10 O at 2.67 to 3.43 Å [more O from 3.94 Å]. Ba5 has 9 O at 2.63 to 3.18 Å [1 more O at 3.69 Å]. Ba6 has 9 O (8 at 2.67 to 2.90 and 1 at 3.30 Å) [1 more O at 3.79 Å]. Al1 has 5 O at 1.78 to 1.98 Å. Al2, Al3 and Al4 have 4 O at 1.74 to 1.79 Å [AlO₄ tetrahedron, angles 103 to 118°]. B1, B2, B3, B4, B6, B7, B8, B9 and B10 have 3 O at 1.35 to 1.42 Å. B5, B11, B12, B13 and B14 have 4 O at 1.44 to 1.51 Å. O1, O20 and O21 have 1 B at 1.36 to 1.40 Å, 1 Al at 1.78 to 1.79 Å (B–O–Al 124 to 131°) and 2 Ba (1 at 2.83 to 2.93 and 1 at 3.29 to 3.43 Å). O2, O10, O11 and O12 have 1 B at 1.39 to 1.42 Å, 1 Al at 1.74 to 1.76 Å (B–O–Al 130 to 136°) and 2 Ba at 2.81 to 3.30 Å. O3, O13, O16 and O17 have 1 B at 1.35 to 1.39 Å, 1 Al at 1.74 to 1.79 Å (B–O–Al 126 to 137°) and 1 Ba at 2.82 to 3.01 Å. O4, O5, O7 and O8 have 1 B at 1.35 to 1.36 Å and 3 Ba at 2.63 to 2.94 Å. O6 has 1 B at 1.51 Å, 2 Al at 1.77 and 1.98 Å and 1 Ba at 3.20 Å. O9 has 1 B at 1.49 Å and 2 Al at 1.88 Å. O14, O15, O22, O23, O26 and O27 have 2 B at 1.37 to 1.51 Å (120 to 128° apart) and 2 Ba at 2.63 to 3.01 Å. O18, O19, O24, O25, O28, O29, O30 and O31 have 2 B at 1.37 to 1.50 Å (117 to 125° apart) and 1 Ba at 2.71 to 2.94 Å. O32 and O33 have 1 B at 1.44 to 1.45 Å, 1 Al at 1.75 Å (B–O–Al 135°) and 2 Ba at 2.69 to 2.76 Å. The shortest Al–Al distance is 2.88 Å, Ba–B 3.15 Å, Ba–Al 3.55 Å and Ba–Ba 3.99 Å.", "Formation energy: −2.885 eV per atom, from bcc Ba (space group Im-3m), fcc Al (space group Fm-3m), α-rhombohedral B (space group R-3m) and O₂ molecules.", "Magnetism: no moments survive from a start with parallel spins.", "Band gap (rev-vdW-DF2): 4.49 eV, direct, at Γ."]}, "run_times": {"this_calculation": ["The learned potential PET-MAD, first guess at the structure, which DFT may not use (114 atoms): 1.8 min on 4 vCPUs (AMD EPYC).", "VASP, rev-vdW-DF2 single point, 2 runs (114 atoms): 28 min (4 k-points, spin-polarised, light settings) and 39 min (16 k-points) on 32 vCPUs (AMD EPYC).", "The learned potential PET-OMat, finite-difference Hessian to precondition DFT's relaxation (114 atoms): 88 s on 4 vCPUs (AMD EPYC).", "VASP, rev-vdW-DF2 relaxation (114 atoms, 4 k-points, 4 steps): 64 min on 32 vCPUs (AMD EPYC).", "VASP, rev-vdW-DF2 single point with band energies (114 atoms, 8 k-points, bands at 49 k-points): 1.9 h on 32 vCPUs (AMD EPYC).", "Together these used 131 vCPU-hours."]}}